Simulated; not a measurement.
{"formula": "Ca3Zn4In2", "space_group": "C2/m", "property": "surface energy and work function", "of": {"face": "(0 1 0)", "termination": "Ca3Zn4In2, with Ca3Zn4In2 at 2.31 Å beneath it as cut"}, "method": {"name": "r²SCAN on a slab", "program": "dft", "known_error": "In our r²SCAN tests, work functions were 0.2 eV too low on average and up to 0.7 (37 faces of 16 crystals), and five elements' mean surface energies within 21% of measurement; compounds' are untested."}, "notes": ["The surface stress is rough: in our test on one face of a metal, it went from 0.8 to 1.9 N/m with the mesh and the thickness.", "The cut breaks 17.9 Ca–Zn (3.16 to 3.28 Å), 8.9 Ca–In (3.24 to 3.38 Å), 4.5 Zn–In (2.72 Å) and 2.2 Zn–Zn (2.62 Å) bonds per nm², for the two new faces together.", "The slab is bare and stoichiometric. A learned potential (PET-OMat) chose its cut and starting positions, from which r²SCAN relaxed it, with its middle held. A reconstruction may have been missed, and no other thickness was tried."], "caution": "Some of these results are doubtful; see the notes after them.", "values": {"surface_energy_J_per_m2": 0.97, "work_function_eV": 3.69, "tensile_surface_stress_averaged_over_directions_N_per_m": 0.9, "outer_atoms_move_out_from_slab_middle_A": {"Ca": -0.04, "Zn": {"least": -0.15, "greatest": 0.04}, "In": 0.22}}, "structure": {"cell": {"a": 10.955, "b": 4.628, "c": 8.86, "beta": 112.92}, "sites": [["Ca", "2a", 0, 0, 0], ["Ca", "4i", 0.3464, 0, 0.3198], ["Zn", "4i", 0.0749, 0, 0.4166], ["Zn", "4i", 0.2759, 0, 0.9498], ["In", "4i", 0.3669, 0, 0.7033]], "relaxed_in": "r²SCAN", "starting_structure": "a calculated one from the Alexandria database", "slab": {"atoms": 45, "thickness_A": 11.6, "surface_cell": {"a": 8.86, "b": 10.96, "gamma": 112.9}}}, "ground_state": {"method": "r²SCAN", "program": "dft", "energy_above_hull_meV_per_atom": 20, "magnetic_order": "none"}, "notes_on_the_results": {"notes": ["Relaxing forms new Zn–Zn bonds of 2.62 Å in place of severed ones.", "It moves In atoms by up to 1.2 Å, so the values are of a face that has rearranged, and may no longer end as it was cut."]}, "run_times": {"this_property": ["The learned potential PET-OMat, first guess at the structure, which DFT may not use (9 atoms): 11 s on 4 vCPUs (AMD EPYC).", "The learned potential PET-OMat, screening and relaxations of candidate slabs, 3 runs (at most 112 atoms): from 51 s (1 face) to 6.8 min (16 faces) on 16 vCPUs (AMD EPYC), summing to 9.4 min.", "r²SCAN relaxation in a fixed cell, 4 runs (cell with vacuum): from 1.9 min (18 atoms, 64 k-points, 5 steps) to 17 min (54 atoms, 24 k-points, 7 steps) on 16 vCPUs, summing to 29 min.", "r²SCAN single point, 8 runs: from 35 s (9 atoms, 1,092 k-points) to 6.4 min (54 atoms, 48 k-points, cell with vacuum) on 16 vCPUs, summing to 17 min.", "Together these used 15 vCPU-hours.", "These runs were for 4 cuts of its faces together."]}}